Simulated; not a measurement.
{"formula": "BiGaTe", "space_group": "Cm", "property": "point defect", "of": {"defect": "N on Te's site", "site": ["Te", "2a", 0.2502, 0, 0.6809]}, "method": {"name": "r²SCAN+rVV10 supercell at one k-point, searched from several starting structures in PBEsol, corrected for its size, and set against HSE06's band edges", "program": "VASP 6.6.1, with our DFT code for the band edges and the permittivity, and pydefect 0.10.1 for the correction", "known_error": "Twenty-four acceptors' levels were 0.26 eV from measured ones on average, and mostly too deep; formation energies were 0.5 eV off for Schottky and Frenkel pairs, nearly all in halides, and a like calculation of neutral oxygen vacancies was 0.8 eV off."}, "notes": ["The remaining notes are on the crystal's structure and ground state.", "The ground state's two gaps alone don't show whether spin–orbit coupling has inverted the bands.", "Without spin–orbit coupling, the gap in r²SCAN+rVV10 of a compound of Pb, Bi or Po can be far wider than the real one, as it is in PbTe and Bi₂Te₃.", "With spin–orbit coupling a gap in r²SCAN+rVV10 is usually too narrow, unless the bands are inverted, so it needn't be nearer the real one than the gap without."], "caution": "Some of these results are doubtful; see the notes after them.", "structure": {"cell": {"a": 16.307, "b": 4.151, "c": 6.856, "beta": 115.49}, "sites": [["Bi", "2a", 0, 0, 0], ["Bi", "2a", 0.4931, 0, 0.678], ["Ga", "2a", 0.1836, 0, 0.2512], ["Ga", "2a", 0.674, 0, 0.7872], ["Te", "2a", 0.2502, 0, 0.6809], ["Te", "2a", 0.7798, 0, 0.2101]], "relaxed_in": "r²SCAN+rVV10", "starting_structure": "a calculated one from the Alexandria database"}, "values": {"host_band_gap_eV": 1.5, "stable_charges": [0, -1], "transition_levels": [{"charges": "0/-1", "above_valence_band_eV": 0.17, "below_conduction_band_eV": 1.33, "kind": "probably a shallow acceptor"}], "formation_energy_with_fermi_level_at_valence_band_top_eV": {"0": 2.56, "-1": 2.73}, "formation_energy_with_fermi_level_in_mid_gap_eV": 1.98, "growth_for_these_energies": {"favours_the_defect": "most", "chemical_potentials_from_elements_at_0_K_eV": {"N": -1.06, "Te": -0.47}, "in_equilibrium_with": ["the phases into which the crystal would decompose, in its place", "solid GaTe from the Materials Project", "solid GaN from the Materials Project"]}, "unpaired_electrons": {"0": 1, "-1": 0}}, "ground_state": {"method": "r²SCAN+rVV10", "program": "our DFT code", "energy_above_hull_meV_per_atom": 52, "magnetic_order": "none"}, "notes_on_the_results": {"notes": ["Charges from +1 to −1 were calculated, in a supercell of 48 atoms whose images lie 10.8 Å apart. There, at one mean-value k-point, away from Γ, VASP relaxed nine defect structures with PBEsol, and then, with r²SCAN+rVV10, the best at each charge that the defect held. A relaxation stops, often at its first step in the second functional, once it is predicted to gain under 4 meV more in the first or 8 meV in the second, and that gain is counted. One that runs out of steps may have up to 50 meV left. The size correction (after Kumagai and Oba) uses a static permittivity of 9.5 to 13.8 by axis. Of two sites it is on the one that is lowest at a charge of −1, by 0.15 eV in PBEsol. Its other charges were started only there, and on another site its levels may differ.", "Aligned by the mean electrostatic potential, HSE06's valence-band top lies 0.13 eV below r²SCAN+rVV10's, and its conduction-band bottom 0.20 eV above r²SCAN+rVV10's, whose gap is 1.16 eV with the supercell's settings. These values leave out spin–orbit coupling, which narrows the ground state's gap by 0.59 eV. Unless it is said below, a deep level stays put while those edges move, so its depth changes by that edge's shift.", "At a charge of 0 the hole has a wide orbital made of the band's own states, so that hole's energy is counted from the valence-band top, and moves with it from r²SCAN to HSE06.", "At a charge of −1, it has 3 Ga at 1.93 Å, where Te had 3 Ga at 2.67 Å, and lies 0.5 Å off the site. At a charge of 0, with one unpaired electron, it has 3 Ga at 1.94 Å, where Te had 3 Ga at 2.67 Å, and lies 0.6 Å off the site.", "These energies put the crystal 52 meV per atom above its competing phases of other formulas, so it is taken as level with them, which narrows the chemical potentials' range or fixes them.", "The following capture's numbers are only for information, and aren't settled, since a carrier has a wide orbital, which so small a cell confines. At a charge of 0 the defect can capture an electron from the conduction-band bottom, which frees 1.33 eV. The atoms then move, by 4.2 amu^½ Å in mass-weighted distance, and give 0.09 eV to phonons, so the emission peaks at 1.24 eV. Of that relaxation, 0.03 eV is the correction for the cell's size, mostly for the ions' polarisation beyond it. The motion and its forces are only those within the cell. They relax too little within the cell for the phonons' energy to be told from noise, but by a classical estimate the band is 0.16 eV wide at half its height at 300 K. As it came, that energy is 21 meV, for a Huang–Rhys factor of 4.2, which is only for information. The two states' parabolas cross 4.5 eV up, which is the classical barrier to capture without light. Any error in HSE06's gap passes into these energies.", "With the Fermi level at the valence-band top, the formation energy is 2.68 eV at a charge of +1. By these runs that charge is never stable, and in a larger cell the defect may not keep it.", "N₂ is taken as no richer than at 1000 K and 1 bar, and all else is at 0 K. No growth is in equilibrium with so unstable a crystal. Its own atoms' chemical potentials are on average 0.05 eV higher than those that are used, and one element's may be many times that, which would shift the formation energies, but not the levels.", "The level (0/−1) is probably shallow, since nearly all of its depth is the correction for the cell's size. Only the nearest neighbours are listed, so longer bonds may be left out."]}, "run_times": {"this_property": ["Our DFT code, r²SCAN single point, 2 runs (6 atoms): 8 s (48 k-points) and 18 s (200 k-points) on 4 vCPUs (AMD EPYC).", "Our DFT code, r²SCAN single point with band energies, 5 runs (6 atoms): from 10 s (48 k-points, bands at 11 k-points) to 24 s (135 k-points, bands at 4 k-points) on 4 vCPUs, summing to 90 s.", "Our DFT code, HSE06 single point with band energies (6 atoms, 80 k-points, bands at 5 k-points): 3.4 min on 16 vCPUs (Intel Xeon).", "Our DFT code, r²SCAN DFPT Γ-point phonons, permittivity and Born charges with their ground state (6 atoms, 135 k-points, 525-point k-mesh for the density and further k-points of its own for the field's response): 2.6 min on 16 vCPUs (Intel Xeon).", "pydefect, finite-size charge corrections, 11 runs: 2 s each on 4 vCPUs (Intel Xeon), summing to 22 s.", "Its runs, timed or not, include those on the perfect crystal, and any on an element, but not those behind its hull of competing phases."]}}